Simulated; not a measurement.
{"material": "amorphous SiO₂/largely crystalline HfO₂ with an oxide layer of 50% La and 50% Pr", "family": "dipole layers between amorphous silica and largely crystalline hafnia", "design": {"dopant": "Pr", "codopant": "La", "share": 50}, "added_cations_1e14_per_cm2": {"La": 3.63, "Pr": 3.63}, "method": "Learned potentials made this structure. NEP89 quenched the two films, and PET-MAD relaxed them, and then, with every mass set to 25 u, melted the middle of the stack at 5000 K, held it at 3200 K for 4.5 ps, cooled it to 1400 K in 9 ps and then to 100 K, and relaxed it. r²SCAN in our DFT code at 500 eV (PAW, Γ point, dipole correction) then relaxed it for up to 12 steps, towards 0.12 eV/Å. Atoms tagged 0 stayed where the potentials put them, and those tagged 2 moved as one body. The undoped stacks' and crystalline oxides' values were calculated beforehand in our DFT code, with the same PAW files. A threshold shift is the vacuum step of a blank, which is the same stack with a layer of HfO₂, less this stack's. The learned potential is poor for open 4f shells, so it melted La in place of Pr, and only the DFT relaxation tells the two apart. There Pr is trivalent, with its 4f electrons held in the core, so their levels are left out of the gap.", "check_against_measurements": "This method missed its check: for six elements, differences between mean shifts were 0.32 V off, where 0.25 was allowed and predicting no change gives 0.44. That supports a large change's direction, and not its size. The other quantities are unchecked. No measured shift was compared for Pr.", "limits": "There is no silicon channel, gate metal or fixed charge, and the layer was put at the interface by hand. The potentials have no explicit long-range electrostatics. PET-MAD's energies favour large dipoles more than r²SCAN's do, so it probably exaggerates differences between layers. The slab's free faces can set its gap. The melt's height is fixed by an assumed volume for each oxide, which the added thickness mostly repeats.", "note": "This is one small glass. Its step scatters from glass to glass by 0.6 to 1.2 V, depending on the layer, so only the mean of many is a prediction. A state's shares are as our DFT code divides it among the atoms, and another division would give other shares.", "caution": "Some of these results are doubtful; see the notes after them.", "zero_of_the_shifts": "The blank only adds HfO₂ to HfO₂, which should shift nothing, yet its vacuum step lies 0.26 ± 0.05 V from that of the stack with no layer, for an unknown cause. So the zero of these shifts is unsure by about that much, and those from the blank were mostly more negative than the measured ones.", "threshold_shift_of_all_cells_V": {"mean": -0.665, "standard_error": 0.074, "cells": 126, "mean_from_the_stack_with_no_layer": -0.4}, "r2SCAN": {"vacuum_step_hafnia_less_silica_eV": -0.325, "slab_gap_eV": 4.21, "highest_filled_state_shares": {"O": 0.95, "Si": 0.0, "Hf": 0.04, "Pr": 0.0, "La": 0.0}, "lowest_empty_state_shares": {"O": 0.47, "Si": 0.03, "Hf": 0.19, "Pr": 0.23, "La": 0.09}, "threshold_shift_V": -1.175, "largest_force_left_eV_per_angstrom": 0.053, "dopants": {"La": {"effective_coordination_number": 6.46, "oxygen_bond_angstrom": 2.512, "share_of_its_oxygens_on_Si": 0.32, "share_of_its_oxygens_on_Hf": 0.82}, "Pr": {"effective_coordination_number": 4.64, "oxygen_bond_angstrom": 2.38, "share_of_its_oxygens_on_Si": 0.67, "share_of_its_oxygens_on_Hf": 0.44}}, "Si_O_Si_bridges": 40, "oxygens_on_one_Si": 16, "O_O_bonds": 0}, "structure_from_the_learned_potentials": {"cell_angstrom": [10.5, 10.5, 29.0], "elements": "O Si O O O O Si O O O Si O O O Si O O Si O Si O Si O O O Si O Si Si O Si Si O O O O Si O O O O O Si O O O O O Si Si Si Si O O O O O O O O Si O O Si Si Si O O Si O Si O O Hf O Hf Hf Hf Hf O Hf O Hf Hf O O Hf O Hf O Hf O Hf O O Hf O O O Hf O Hf O O O O O O O O O O Hf O O O O O O O O O O O Hf Hf Hf O Hf O O Hf O O O O Hf O Hf O Hf O O O Pr La O Pr O O O O Pr La La O Pr O O O O La O O", "tags": "01010000100110100100010101110100001000111101111011010101101111101001001111221122122112121211222211111221222112212122211112221221111212111222212111111111111111111111", "positions_angstrom": [[2.121, 7.28, 5.001], [5.958, 9.344, 9.527], [10.264, 1.556, 7.736], [4.994, 9.684, 15.632], [2.691, 8.242, 7.491], [8.355, 8.876, 6.556], [4.831, 10.38, 5.885], [0.05, 10.174, 5.776], [6.181, 1.878, 11.825], [6.27, 8.581, 8.124], [0.687, 0.964, 6.513], [1.66, 9.546, 9.761], [1.549, 2.534, 9.583], [10.127, 7.461, 5.372], [0.259, 6.818, 11.022], [0.096, 8.623, 7.788], [5.405, 4.219, 6.151], [6.068, 4.904, 9.7], [1.073, 3.748, 7.341], [0.381, 2.865, 8.496], [3.674, 9.359, 5.307], [9.55, 3.881, 10.887], [3.021, 3.514, 5.478], [7.32, 5.958, 9.988], [0.8, 4.905, 5.017], [6.863, 1.802, 10.309], [7.015, 1.418, 14.275], [1.859, 0.337, 12.612], [0.868, 6.426, 5.585], [6.442, 3.285, 9.615], [1.425, 3.586, 5.766], [3.498, 0.993, 8.108], [4.831, 1.484, 5.411], [4.603, 10.494, 7.478], [6.21, 0.458, 9.57], [6.742, 6.724, 6.394], [9.913, 8.779, 6.326], [4.023, 2.496, 7.71], [3.498, 0.787, 9.692], [2.591, 4.275, 11.433], [7.067, 8.629, 10.495], [4.628, 4.058, 13.202], [6.857, 8.356, 6.638], [0.763, 7.1, 12.548], [0.172, 2.983, 11.656], [9.659, 3.57, 9.271], [5.029, 5.189, 10.904], [1.055, 6.288, 7.204], [3.939, 4.992, 12.082], [5.929, 0.892, 13.117], [1.317, 7.613, 8.094], [7.672, 7.199, 11.006], [0.813, 2.128, 5.363], [8.169, 3.846, 11.66], [2.126, 0.716, 7.255], [3.023, 9.841, 11.992], [2.385, 1.828, 12.1], [6.137, 9.443, 5.642], [8.417, 1.396, 10.355], [1.139, 7.072, 9.66], [3.119, 9.82, 10.342], [3.468, 6.383, 12.782], [2.862, 4.916, 18.088], [5.452, 5.758, 6.765], [9.968, 4.079, 15.153], [3.242, 7.932, 5.973], [4.287, 6.706, 6.158], [4.458, 8.93, 10.032], [4.372, 2.923, 6.167], [5.309, 5.519, 8.371], [1.708, 2.95, 11.162], [4.63, 1.335, 14.006], [2.902, 9.456, 17.845], [9.029, 0.677, 15.353], [2.632, 3.395, 21.978], [4.382, 4.809, 22.464], [5.53, 1.19, 15.962], [2.733, 8.581, 19.853], [4.381, 10.056, 22.477], [6.136, 5.921, 22.183], [6.214, 3.6, 19.796], [9.63, 3.392, 21.982], [0.881, 4.807, 22.464], [3.48, 0.945, 18.667], [6.71, 8.722, 18.143], [2.631, 0.669, 22.181], [9.796, 8.89, 19.81], [4.38, 8.683, 23.949], [2.774, 3.866, 19.783], [7.878, 3.434, 23.936], [4.504, 5.067, 16.936], [7.682, 4.853, 20.396], [9.632, 2.141, 23.565], [2.631, 8.643, 21.994], [4.378, 3.437, 23.934], [0.883, 10.055, 22.477], [8.965, 7.23, 19.066], [5.083, 6.928, 16.318], [6.015, 4.926, 18.284], [2.114, 10.008, 15.905], [10.199, 4.11, 16.758], [7.884, 4.807, 22.467], [0.881, 6.241, 23.994], [3.149, 5.229, 15.36], [4.382, 0.998, 23.994], [6.129, 3.397, 21.979], [6.129, 8.644, 21.994], [3.935, 10.208, 20.223], [5.081, 3.239, 16.067], [0.882, 0.997, 23.995], [0.884, 3.436, 23.934], [9.46, 2.566, 14.708], [2.632, 7.388, 23.573], [3.227, 1.207, 16.516], [7.887, 6.241, 23.997], [9.631, 0.664, 22.186], [6.134, 0.67, 22.183], [0.888, 4.515, 20.204], [5.354, 0.437, 17.92], [0.926, 10.07, 20.401], [4.308, 7.59, 19.134], [9.633, 5.919, 22.179], [9.63, 8.641, 21.992], [4.382, 6.242, 23.993], [7.354, 0.169, 18.682], [7.88, 10.055, 22.479], [6.132, 2.145, 23.564], [9.404, 0.036, 18.636], [4.922, 8.606, 17.379], [2.638, 8.301, 14.855], [1.854, 2.092, 19.171], [2.632, 2.146, 23.563], [4.432, 2.564, 19.285], [2.63, 5.921, 22.178], [4.482, 4.79, 20.452], [8.742, 5.089, 14.662], [1.852, 6.386, 14.377], [7.882, 0.996, 23.999], [9.633, 7.387, 23.573], [0.882, 8.682, 23.949], [6.134, 7.39, 23.574], [7.512, 2.033, 19.477], [7.877, 8.681, 23.95], [8.667, 9.555, 14.381], [7.074, 3.862, 13.547], [6.712, 6.989, 19.822], [0.857, 4.455, 14.324], [9.897, 10.168, 10.173], [2.015, 0.545, 14.185], [0.248, 10.47, 16.145], [0.378, 6.907, 15.601], [9.319, 7.714, 10.917], [0.214, 5.873, 18.113], [4.809, 8.217, 13.739], [2.946, 2.931, 14.596], [10.196, 5.347, 10.974], [9.222, 7.478, 14.021], [7.884, 9.64, 20.404], [5.947, 9.856, 12.761], [7.536, 0.848, 16.694], [0.387, 10.457, 12.138], [10.14, 2.006, 19.888], [1.036, 7.728, 19.294], [7.3, 6.873, 12.54]]}, "structure_after_r2SCAN": {"cell_angstrom": [10.5, 10.5, 29.0], "elements": "O Si O O O O Si O O O Si O O O Si O O Si O Si O Si O O O Si O Si Si O Si Si O O O O Si O O O O O Si O O O O O Si Si Si Si O O O O O O O O Si O O Si Si Si O O Si O Si O O Hf O Hf Hf Hf Hf O Hf O Hf Hf O O Hf O Hf O Hf O Hf O O Hf O O O Hf O Hf O O O O O O O O O O Hf O O O O O O O O O O O Hf Hf Hf O Hf O O Hf O O O O Hf O Hf O Hf O O O Pr La O Pr O O O O Pr La La O Pr O O O O La O O", "tags": "01010000100110100100010101110100001000111101111011010101101111101001001111221122122112121211222211111221222112212122211112221221111212111222212111111111111111111111", "positions_angstrom": [[2.121, 7.28, 5.001], [6.009, 9.382, 9.508], [10.264, 1.556, 7.736], [5.208, 9.655, 15.296], [2.691, 8.242, 7.491], [8.355, 8.876, 6.556], [4.831, 10.38, 5.885], [0.05, 10.174, 5.776], [6.239, 1.899, 11.651], [6.27, 8.581, 8.124], [0.687, 0.964, 6.513], [1.698, 9.419, 9.695], [1.555, 2.487, 9.553], [10.127, 7.461, 5.372], [0.3, 6.806, 10.992], [0.096, 8.623, 7.788], [5.405, 4.219, 6.151], [6.177, 4.919, 9.631], [1.073, 3.748, 7.341], [0.381, 2.865, 8.496], [3.674, 9.359, 5.307], [9.567, 3.893, 10.892], [3.021, 3.514, 5.478], [7.42, 6.0, 9.879], [0.8, 4.905, 5.017], [6.957, 1.835, 10.166], [7.189, 1.248, 13.986], [1.918, 0.377, 12.534], [0.868, 6.426, 5.585], [6.56, 3.315, 9.463], [1.425, 3.586, 5.766], [3.498, 0.993, 8.108], [4.831, 1.484, 5.411], [4.603, 10.494, 7.478], [6.261, 0.489, 9.46], [6.742, 6.724, 6.394], [9.913, 8.779, 6.326], [4.023, 2.496, 7.71], [3.486, 0.749, 9.681], [2.68, 4.282, 11.279], [7.209, 8.681, 10.39], [4.718, 4.029, 13.06], [6.857, 8.356, 6.638], [0.82, 7.073, 12.515], [0.248, 3.063, 11.641], [9.715, 3.65, 9.267], [5.168, 5.202, 10.843], [1.055, 6.288, 7.204], [4.032, 4.966, 11.951], [6.009, 0.831, 12.868], [1.317, 7.613, 8.094], [7.764, 7.233, 10.907], [0.813, 2.128, 5.363], [8.171, 3.789, 11.609], [2.126, 0.716, 7.255], [3.016, 9.824, 11.924], [2.459, 1.86, 12.037], [6.137, 9.443, 5.642], [8.501, 1.405, 10.205], [1.166, 6.971, 9.628], [3.141, 9.759, 10.291], [3.54, 6.365, 12.605], [3.261, 4.879, 17.729], [5.452, 5.758, 6.765], [10.113, 3.832, 15.14], [3.242, 7.932, 5.973], [4.287, 6.706, 6.158], [4.52, 8.921, 10.009], [4.372, 2.923, 6.167], [5.309, 5.519, 8.371], [1.762, 2.966, 11.106], [4.786, 1.338, 13.809], [3.241, 9.402, 17.562], [9.274, 0.399, 15.056], [3.061, 3.348, 21.564], [4.812, 4.762, 22.05], [5.762, 1.109, 15.714], [3.125, 8.472, 19.501], [4.811, 10.009, 22.063], [6.566, 5.874, 21.77], [6.566, 3.614, 19.392], [10.06, 3.344, 21.568], [1.311, 4.759, 22.05], [3.777, 0.881, 18.429], [7.117, 8.676, 17.705], [3.061, 0.622, 21.767], [10.248, 8.948, 19.406], [4.81, 8.635, 23.535], [3.144, 3.812, 19.399], [8.307, 3.386, 23.523], [4.887, 5.093, 16.595], [8.15, 4.765, 19.953], [10.062, 2.093, 23.152], [3.061, 8.596, 21.58], [4.808, 3.39, 23.521], [1.312, 10.007, 22.063], [9.372, 7.295, 18.632], [5.461, 6.936, 15.875], [6.418, 4.964, 17.897], [2.355, 9.892, 15.706], [10.325, 3.791, 16.784], [8.313, 4.76, 22.053], [1.311, 6.194, 23.581], [3.398, 5.24, 15.131], [4.812, 0.951, 23.58], [6.558, 3.349, 21.566], [6.559, 8.597, 21.58], [4.392, 10.093, 19.884], [5.453, 3.249, 15.741], [1.312, 0.949, 23.582], [1.314, 3.388, 23.521], [9.727, 2.334, 14.598], [3.062, 7.34, 23.159], [3.528, 1.174, 16.304], [8.317, 6.193, 23.584], [10.061, 0.616, 21.772], [6.564, 0.622, 21.77], [1.257, 4.515, 19.775], [5.664, 0.312, 17.626], [1.464, 9.911, 19.979], [4.736, 7.505, 18.715], [10.063, 5.872, 21.766], [10.06, 8.593, 21.579], [4.811, 6.195, 23.579], [7.712, 0.124, 18.352], [8.31, 10.007, 22.065], [6.562, 2.097, 23.151], [9.769, 0.149, 18.328], [5.296, 8.588, 17.056], [2.832, 8.202, 14.712], [2.172, 2.077, 18.828], [3.062, 2.098, 23.149], [4.795, 2.511, 18.902], [3.06, 5.874, 21.765], [4.876, 4.751, 20.041], [8.841, 4.817, 14.693], [2.039, 6.347, 14.24], [8.312, 0.948, 23.585], [10.063, 7.34, 23.159], [1.312, 8.635, 23.535], [6.563, 7.343, 23.161], [7.799, 2.026, 19.034], [8.307, 8.634, 23.537], [8.722, 9.268, 14.189], [7.088, 3.649, 13.546], [7.17, 7.016, 19.446], [0.998, 4.354, 14.379], [9.912, 10.114, 10.158], [2.138, 0.56, 14.1], [0.441, 10.134, 15.902], [0.556, 6.8, 15.517], [9.403, 7.753, 10.847], [0.519, 5.906, 17.764], [5.089, 8.078, 13.52], [3.108, 2.89, 14.516], [10.086, 5.403, 11.071], [9.3, 7.155, 13.97], [8.283, 9.53, 19.993], [5.949, 9.829, 12.418], [7.816, 0.727, 16.368], [0.418, 10.566, 12.092], [10.299, 2.47, 19.158], [1.443, 7.634, 18.928], [7.353, 6.903, 12.432]]}, "notes_on_the_results": {"known_limit": "Where our DFT code holds a lanthanide's 4f shell in the core, it uses pslibrary's PAW files with an added f projector. That projector was set by agreement with VASP, so a repeat in VASP isn't wholly independent. "}, "run_times": ["melt and quench of 2 cells with the learned potential PET-MAD, 64 runs (164 atoms): 2,612 to 6,873 s each on 4 vCPUs (AMD EPYC, Intel Xeon).", "r²SCAN relaxation in our DFT code, 126 runs (164 atoms): 172 to 1,145 s each on 16 vCPUs (AMD EPYC, Intel Xeon).", "HSE06 single point in our DFT code, 4 runs (164 atoms): 485 to 807 s each on 16 vCPUs (AMD EPYC, Intel Xeon)."]}